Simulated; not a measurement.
{"formula": "Sr2Mg2Sb3", "space_group": "C2/m", "property": "electronic permittivity and Born charges", "method": {"name": "HSE06 perturbation theory, with the ions held, on the structure from r²SCAN+rVV10", "program": "dft", "known_error": "In our tests of HSE06 on 19 crystals without moments, the electronic permittivity was typically 2% from the measured one, and at worst 35% too low."}, "notes": ["The structure's stability wasn't tested in HSE06.", "The values leave out spin–orbit coupling.", "The remaining notes are on the crystal's structure and ground state.", "Without spin–orbit coupling, a narrow gap in r²SCAN+rVV10 of a compound of Sb, Te, Hg or Tl can be too wide as well as too narrow."], "caution": "Some of these results are doubtful; see the notes after them.", "structure": {"cell": {"a": 17.389, "b": 4.718, "c": 13.083, "beta": 125.79}, "sites": [["Sr", "4i", 0.1091, 0, 0.4581], ["Sr", "4i", 0.233, 0, 0.832], ["Mg", "4i", 0.0859, 0, 0.1568], ["Mg", "4i", 0.4582, 0, 0.1834], ["Sb", "4i", 0.1197, 0, 0.9678], ["Sb", "4i", 0.3435, 0, 0.6894], ["Sb", "4i", 0.4179, 0, 0.3719]], "relaxed_in": "r²SCAN+rVV10", "starting_structure": "a calculated one from the Alexandria database"}, "values": {"electronic_permittivity": null, "refractive_index": null, "principal_refractive_indices": null, "birefringence": null, "reflectance_below_the_gap": null, "electronic_polarisability_Å3_per_formula_unit": null, "electronic_permittivity_tensor": null, "born_charges_e": null}, "ground_state": {"method": "r²SCAN+rVV10", "program": "dft", "energy_above_hull_meV_per_atom": 15, "magnetic_order": "none"}, "notes_on_the_results": {"notes": ["Those differ slightly, which adds to the error of any difference between the runs, and can by itself fail a check.", "The numbers that follow are only as calculated, and are too unsure to count as results. The response to a field didn't converge with the k-points of our usual mesh, and no finer one was run.", "Electronic permittivity ε∞, with the ions held: 8.61 along b, and from 8.52 to 9.48 in the plane of a and c, with a mean of 8.87. Well below the gap and above the vibrations, the mean gives a refractive index of 2.978, and the birefringence is 0.160.", "Born charges in e, as means over directions, with their range over an element's sites: Sr +2.40 to +2.50, Mg +1.70 to +1.74, Sb −3.10 to −2.26.", "Where the gap without exact exchange is narrow or closed, as it is here, HSE06's electronic permittivity can be far off."]}, "run_times": {"this_property": ["HSE06 single point (14 atoms, 20 k-points): 19 s on 16 vCPUs (AMD EPYC).", "HSE06 DFPT permittivity and Born charges with their ground state (14 atoms, 20 k-points): 18 min on 32 vCPUs (Intel Xeon).", "r²SCAN DFPT permittivity and Born charges with their ground state (14 atoms, 20 k-points): 77 s on 16 vCPUs (AMD EPYC).", "r²SCAN DFPT permittivity and Born charges with their ground state (14 atoms, 108 k-points, further k-points of its own for the field's response): 97 s on 16 vCPUs (AMD EPYC).", "Together these used 10 vCPU-hours."]}}